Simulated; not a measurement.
{"formula": "BaHo2CuO5", "space_group": "Pnma", "property": "a calculation that gave no result", "of": "the electronic and static permittivities, Born charges and optical vibrations at Γ", "method": {"name": "the dielectric response, starting from the crystal as relaxed in PBE0", "program": "Our DFT code and perhaps", "in_general": "Perturbation theory gives the electronic permittivity and, except in most magnets, the Born charges. Where it can't take the ground state's functional, another stands in. Harmonic vibrations give the ions' part. Against measurements, r²SCAN's electronic permittivity was typically 5% off (HSE06's 2%), at worst 31% high or 66% low, and the top frequency 3%. Across 120 crystals, r²SCAN's static permittivity was typically 4% off below 20, and 21% above. Our DFT code gives the electrons' response and force constants. A repeat uses VASP. Our own scripts take slopes where runs give only forces or Berry phases, impose symmetry and sum rules, find the modes, and apply Gonze and Lee's formulas.", "caveats": ["Our PAW files hold the 4f electrons of Ho in the core, as those of a trivalent ion, so its 4f moments and levels are left out unless a method treats that shell by name."]}, "notes": ["Its times may leave out other runs that it had begun."], "structure": {"cell": {"a": 12.095, "b": 5.628, "c": 7.118}, "sites": [["Ba", "4c", 0.0955, 0.25, 0.0691], ["Ho", "4c", 0.2122, 0.25, 0.6151], ["Ho", "4c", 0.4262, 0.25, 0.8963], ["Cu", "4c", 0.3398, 0.25, 0.2848], ["O", "4c", 0.4001, 0.25, 0.5822], ["O", "8d", 0.0683, 0.5064, 0.6626], ["O", "8d", 0.2279, 0.0041, 0.3558]], "relaxed_in": "PBE0", "starting_structure": "a measured one from the Crystallography Open Database"}, "notes_on_the_results": {"notes": ["It was stopped before it finished."]}, "run_times": {"this_calculation": ["Our DFT code, PBE0 single point (72 atoms, 6 k-points, spin-polarised): 2.9 h on 16 vCPUs (AMD EPYC).", "Our DFT code, PBE0 DFPT permittivity and Born charges with their ground state, unfinished (72 atoms, 6 k-points, spin-polarised): 10 h on 32 vCPUs (Intel Xeon).", "Together these used 367 vCPU-hours."]}}